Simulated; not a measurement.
{"title": "A matched pair for the selective deposition of Ru: RuO₄, with PhSH as the inhibitor, on TiN(100) and on SiO₂", "precursor": "RuO₄ [ruthenium tetroxide]", "inhibitor": "PhSH [benzenethiol]", "co-reactant": "H₂ [hydrogen]", "series": ["Selective deposition: each precursor, after PhSH [benzenethiol], on two surfaces. The first is bare TiN(100), and the second is amorphous SiO₂ with 4.1 OH per nm²", "Selective deposition: RuO₄ [ruthenium tetroxide], after each inhibitor, on two surfaces. The first is bare TiN(100), and the second is amorphous SiO₂ with 4.1 OH per nm²"], "method": "Plane-wave PAW DFT, on periodic slabs. Learned potentials quenched any glass and proposed the poses and paths, and r²SCAN+rVV10 refined the lowest, so it gives the structures, bond lengths and charges. The other functionals' energies are single points on those structures, with hybrids only where the slab has a gap. A lower pose or path may exist, and only a few sorts of first reaction were searched. On a layer those were up to three sorts at what is left of the surface, and one attack on the inhibitor.", "known_errors": "Such calculations failed our test of whether they predict a measured selectivity. A kinetic rule, which we fixed beforehand, turned their energies into a call of growth on one surface, on the other, or with no selectivity. It was right for 22 of 50 published cases (44%), where always saying “no selectivity” is right for 25. Of the 25 selective cases it got 6 and had 3 backwards, and it called 9 of the other 25 selective. Where all the functionals agreed it was right for 19 of 38. On 24 further cases it got 11, as does that same guess. This tests the slabs, the energies and that rule together, and says nothing of any one energy's accuracy. The simpler comparisons of rates that are given here weren't tested themselves, and neither they nor the methods' agreement should be read as a forecast of whether or where a film grows. Each surface is one small, ideal patch, which is taken to stay as it is. A rate is that of the most reactive site that was found, however scarce, so a face with few such sites can seem as reactive as one with many. Steps, grain boundaries, dirt, later reactions, the precursor's decomposition in the gas and the growth of nuclei are left out, so a ratio of first steps' rates isn't a film's selectivity. This method's transition states missed our check against measurements: r²SCAN+rVV10 put 18 of 19, mostly of small molecules on silicon and metals, lower against the gas than experiments do, and was off by 0.38 eV on average (76% of their mean size, or 3.7 decades in a rate at 250 °C), and rev-vdW-DF2 by 0.30 eV (59%). A second check judged r²SCAN+rVV10's mean errors by pass marks that we fixed beforehand. Its measurements are mostly of small molecules, and its desorptions mostly of weakly bound ones, near 200 K. The 55 free-energy barriers to desorption from metals were 22% off, mostly too high, which passes, but is no better than guessing one value for all (rev-vdW-DF2 was 30% off, mostly too low, and misses). Without Au and Ag r²SCAN+rVV10's error is 32%, which would miss. The 31 on bare oxides and graphite were 18% off, which passes (rev-vdW-DF2 was 29% off, and misses). The 20 prefactors of desorption were 1.5 decades off, mostly too high, which only just passes, but is no better than guessing one value for all. The 16 free-energy barriers to a first reaction on metals were 26% off, mostly too low, which misses (rev-vdW-DF2 was 26% off, mostly too low, and misses). The 14 free-energy barriers to a layer's decomposition on metals were 51% off, mostly too high, which misses, and is no better than guessing one value for all (rev-vdW-DF2 was 50% off, and misses). The worst was four times too high, in a perfect layer that left its fragments no free site, and 3 more layers gave no value. The 10 chances that a precursor reacts at a collision were 4.2 decades off, too high in 8, which misses, and is no better than guessing one value for all (rev-vdW-DF2 was 4.0 decades off, too high in 8, and misses). About half of those references are our estimates from the dose that saturates a face, whereas the calculation is for its best site. The 12 chances that H₂ or CH₄ reacts at a collision with a metal were 1.6 decades off, too high in 12, which passes (rev-vdW-DF2 was 1.0 decades off, too high in 10, and passes). The 43 full layers' densities were 27% off, which misses. On metals the outcome was right for 42 of 43 molecules that react on heating, and 18 of 27 that leave whole, which misses. Another 5 of its slowest cases hadn't ended. No rate was checked for a precursor of Mo, Ru or Hf, on a native oxide, or for any precursor on a layer. The SiO₂ slab isn't in its lowest form. The values here count from the slab as it was prepared, unless they say otherwise.", "definitions": "Energies are electronic ones, in eV, with no zero-point term. A binding energy, a top and a reaction energy count from the surface and the molecule apart, and are negative where they lie lower. A reaction's top is its highest saddle, or what stands in for one, and its products may lie higher still. Its barrier is that top above the whole molecule's bound state, as it's given. No barrier was searched between that state and the gas or a path's start, so the desorption barrier is taken as the binding's size. A reaction's values are those of the site where its path was followed, and its product may lie lower at another. A table of the fastest reaction's rates takes each method's own fastest at each temperature. But on a layer each reaction's way in from the gas was followed too, and gives the top where it's the harder step. A layer's loss counts from the intact layer, with any co-reactant apart. It's that of one of the better-held molecules, so a weaker one may go sooner, and the last ones later. A method that has no value for it is given r²SCAN+rVV10's in the fates. Those and the uptakes are a freshly dosed layer's, before any co-reactant. A star marks what is bound to the surface, and ·H a molecule or ligand that has taken up a hydrogen.", "rates": {"about": "Rates are by transition-state theory, from each named method's energies on r²SCAN+rVV10's structures, with a value for each temperature. The spread is the range of the methods' logarithms. rev-vdW-DF2 and optB88-vdW are close kin, so their agreement shows little. Gases are ideal, with their translation, rigid rotation, symmetry number and spin. Calculated vibrations are r²SCAN+rVV10's harmonic ones, of the whole molecule and of the surface's light atoms that it engages. A small imaginary one counts as real, and any under 50 cm⁻¹ is raised to that. Vibrations from the clean face are r²SCAN+rVV10's harmonic ones for the same sort of state without the inhibitor, so they leave out any entropy that crowding takes. Estimated vibrations come from a rule of ours, which turns a gas's rigid motions into soft vibrations and is fitted to calculated ones, so their prefactors are only typical ones. On 919 calculated states, most of them outside that fit, it misses the free energy's thermal part by 12% on average (about 13-fold in a rate at 280 °C), and by far more with bulky ligands, so it's shifted to match a like calculated state where there is one. Every site is taken to cover 0.2 nm², to match the calculated one, to ignore its neighbours and to trap each molecule that strikes it while it's empty. Desorption follows from that by detailed balance. “At once” marks a constant over kT/h, about 10¹³ s⁻¹, where this theory fails and no spread is given. A reaction's rate is how fast an unreacted site is converted for good, if that were its only reaction. A product can fall back until its by-product leaves, or until a further step uses it up, which is assumed to take a second. Only the time that a site spends unreacted is counted, so a rate can exceed that step's. A layer's group that leaves as a molecule counts as lost only once it's in the gas. An H atom that splits off an arriving molecule on a metal is assumed not to return. The rate includes the wait for a molecule, so it can't exceed the collisions, and methods that all reach that limit may still differ on the barrier. Tunnelling, other conformers and a weakly bound molecule's free gliding are left out, so the spread isn't the whole error. These are single steps on an ideal face, and not rates of growth.", "celsius": [150, 250, 350], "pressures_Pa": {"precursor": 10, "inhibitor": 100, "co-reactant": 100}}, "surfaces": {"TiN(100)": {"is": "bare TiN(100)", "work_function_eV": {"r²SCAN+rVV10": 2.79}}, "SiO₂": {"is": "amorphous SiO₂ with 4.1 OH per nm²", "note": "This is one patch of 1.5 nm² of one glass, whose sites differ from each other and from other patches'. It has strained small rings, and hollows about 5 Å deep.", "slab's_band_edges_from_the_vacuum_eV": {"r²SCAN+rVV10": {"highest_filled": -8.15, "lowest_empty": -1.93}, "HSE06-D3(BJ)": {"highest_filled": -9.09, "lowest_empty": -1.75}}}}, "precursor_on_the_clean_surfaces": {"TiN(100)": {"cell": "1.16 nm², 104 atoms before the gas, 3×3 k-points and 540 eV", "doubts": ["Some of these results are doubtful; see the notes after them."], "whole_molecule": {"held_by": "4 bonds between its O and the face's Ti and 1 bond between its Ru and the face's N", "shortest_distances_Å": {"its O to the face's Ti": 1.73, "its Ru to the face's N": 1.98}, "its_most_stretched_bond": "Ru–O, by 22%", "bader_charge_of_the_bound_molecule_e": -2.63, "binding_energy_eV": {"r²SCAN+rVV10": -8.75, "rev-vdW-DF2": -7.29, "optB88-vdW": -7.72, "spread": "1.46 eV (17%)"}, "vibrations": "calculated", "desorption": {"log10_prefactor_per_second_at_250_C": 17.5, "log10_rate_constant_per_second": {"r²SCAN+rVV10": [-85.8, -66.1, -52.7], "rev-vdW-DF2": [-68.4, -51.9, -40.8], "optB88-vdW": [-73.5, -56.1, -44.3], "spread": [17.4, 14.2, 11.9]}}}, "fastest_reaction_by_r²SCAN+rVV10_at_250_C": {"equation": "RuO₄ → RuO₂* + O* + O*, in which further bonds part too", "doubts": ["Some of these results are doubtful; see the notes after them."], "sort": "scission of its Ru–O bond", "lengths_at_its_top_Å": {"Ru–O, parting": 2.93}, "bader_charge_of_the_gas's_atoms_at_its_end_e": -3.13, "barrier_eV": {"r²SCAN+rVV10": 1.77, "rev-vdW-DF2": 1.67, "optB88-vdW": 1.65, "spread": "0.12 eV (7%)"}, "top_eV": {"r²SCAN+rVV10": -6.99, "rev-vdW-DF2": -5.62, "optB88-vdW": -6.07, "spread": "1.37 eV (20%)"}, "reaction_energy_eV": {"r²SCAN+rVV10": -7.85, "rev-vdW-DF2": -6.43, "optB88-vdW": -6.95, "spread": "1.42 eV (18%)"}, "vibrations": "calculated", "log10_prefactor_per_second_at_250_C": 12.9, "notes_on_the_results": {"doubts": ["By r²SCAN+rVV10 at 250 °C its product mostly falls back, so its rate rests on the assumed further step, and would be higher if that is quicker.", "One of its bonds parts where no saddle was located, so its saddle is that of another stage.", "Bonds other than its own changed too, and the energies include that."]}}, "log10_rate_of_the_fastest_reaction_per_site_per_second": {"r²SCAN+rVV10": [-10.1, -8.1, -6.7], "rev-vdW-DF2": [-9.6, -7.7, -6.3], "optB88-vdW": [-8.6, -6.8, -5.6], "spread": [1.5, 1.3, 1.1]}, "notes_on_the_results": {"doubts": ["The bound molecule has a bond far longer than in the gas (Ru–O, by 22%), so it's only loosely called whole."]}}, "SiO₂": {"cell": "1.45 nm², 101 atoms before the gas, 1×1 k-points and 540 eV", "whole_molecule": {"held_by": "no bond or hydrogen bond, going by distances", "shortest_distances_Å": {"its Ru to the face's O": 3.24}, "bader_charge_of_the_bound_molecule_e": -0.02, "binding_energy_eV": {"r²SCAN+rVV10": -0.64, "rev-vdW-DF2": -0.49, "optB88-vdW": -0.7, "HSE06-D3(BJ)": -0.7, "ωB97M-V": -0.62, "spread": "0.21 eV (33%)"}, "vibrations": "calculated", "desorption": {"log10_prefactor_per_second_at_250_C": 15.2, "log10_rate_constant_per_second": {"r²SCAN+rVV10": [8.9, 10.1, 10.9], "rev-vdW-DF2": [10.6, 11.5, 12.1], "optB88-vdW": [8.2, 9.5, 10.4], "HSE06-D3(BJ)": [8.2, 9.6, 10.5], "ωB97M-V": [9.1, 10.3, 11.1], "spread": [2.4, 2.0, 1.7]}}}, "fastest_reaction_by_r²SCAN+rVV10_at_250_C": {"equation": "O–H* + RuO₄ → O–RuO₃(OH)*", "doubts": ["Some of these results are doubtful; see the notes after them."], "sort": "addition of the face's O–H to its oxo ligand", "lengths_at_its_top_Å": {"O–H, parting": 1.39, "H–O, forming": 1.07, "Ru–O, forming": 2.22}, "bader_charge_of_the_gas's_atoms_at_its_end_e": -0.1, "barrier_eV": {"r²SCAN+rVV10": 1.28, "rev-vdW-DF2": 1.2, "optB88-vdW": 1.24, "HSE06-D3(BJ)": 1.5, "ωB97M-V": 1.59, "spread": "0.39 eV (30%)"}, "top_eV": {"r²SCAN+rVV10": 0.64, "rev-vdW-DF2": 0.71, "optB88-vdW": 0.53, "HSE06-D3(BJ)": 0.81, "ωB97M-V": 0.97, "spread": "0.44 eV (69%)"}, "reaction_energy_eV": {"r²SCAN+rVV10": 0.51, "rev-vdW-DF2": 0.62, "optB88-vdW": 0.41, "HSE06-D3(BJ)": 0.64, "ωB97M-V": 0.67, "spread": "0.26 eV (51%)"}, "vibrations": "calculated", "log10_prefactor_per_second_at_250_C": 11.0, "notes_on_the_results": {"doubts": ["By r²SCAN+rVV10 at 250 °C its product mostly falls back, so its rate rests on the assumed further step, and would be higher if that is quicker."]}}, "log10_rate_of_the_fastest_reaction_per_site_per_second": {"r²SCAN+rVV10": [-19.1, -17.8, -16.9], "rev-vdW-DF2": [-20.4, -18.8, -17.7], "optB88-vdW": [-17.9, -16.8, -16.0], "HSE06-D3(BJ)": [-20.7, -19.1, -17.9], "ωB97M-V": [-21.1, -19.4, -18.2], "spread": [3.2, 2.6, 2.2]}}}, "inhibitor_on_the_clean_surfaces": {"TiN(100)": {"cell": "1.16 nm², 104 atoms before the gas, 3×3 k-points and 510 eV", "whole_molecule": {"held_by": "1 bond between its S and the face's Ti", "shortest_distances_Å": {"its S to the face's Ti": 2.71}, "bader_charge_of_the_bound_molecule_e": -0.1, "binding_energy_eV": {"r²SCAN+rVV10": -1.2, "rev-vdW-DF2": -1.03, "optB88-vdW": -1.18, "spread": "0.17 eV (14%)"}, "vibrations": "calculated", "desorption": {"log10_prefactor_per_second_at_250_C": 17.4, "log10_rate_constant_per_second": {"r²SCAN+rVV10": [4.2, 6.8, 8.5], "rev-vdW-DF2": [6.3, 8.4, 9.9], "optB88-vdW": [4.5, 7.0, 8.6], "spread": [2.1, 1.6, 1.4]}}}, "fastest_reaction_by_r²SCAN+rVV10_at_250_C": {"equation": "PhSH → SPh* + H*, by S–H scission, with the H going to the face's N", "doubts": ["Some of these results are doubtful; see the notes after them."], "sort": "scission of its S–H bond at the face's N", "lengths_at_its_top_Å": {"S–H, parting": 1.5, "H–N, forming": 1.56}, "bader_charge_of_the_gas's_atoms_at_its_end_e": -0.32, "barrier_eV": {"r²SCAN+rVV10": 0.15, "rev-vdW-DF2": 0.18, "optB88-vdW": 0.21, "spread": "0.06 eV (40%)"}, "top_eV": {"r²SCAN+rVV10": -1.05, "rev-vdW-DF2": -0.85, "optB88-vdW": -0.97, "spread": "0.20 eV (19%)"}, "vibrations": "calculated", "log10_prefactor_per_second_at_250_C": 12.4, "notes_on_the_results": {"doubts": ["By r²SCAN+rVV10 at 250 °C its H could return within a second, so its rate holds only if that H is carried off."]}}, "log10_rate_of_the_fastest_reaction_per_site_per_second": {"r²SCAN+rVV10": [5.4, 5.3, 5.3], "rev-vdW-DF2": [5.4, 5.3, 5.3], "optB88-vdW": [5.4, 5.3, 5.3], "spread": [0.0, 0.0, 0.0]}, "other_reactions": [{"equation": "PhSH → SPh* + H*, by S–H scission, on the face's metal atoms", "doubts": ["Some of these results are doubtful; see the notes after them."], "r²SCAN+rVV10": {"top_eV": -0.88}, "notes_on_the_results": {"doubts": ["Its reaction energy is that of a lower form of the product, to which no way was calculated."]}}, {"equation": "PhSH → SH* + C₆H₅*", "r²SCAN+rVV10": {"top_eV": -0.51}, "notes_on_the_results": {"doubts": ["At 250 °C its product mostly falls back."]}}]}, "SiO₂": {"cell": "1.45 nm², 101 atoms before the gas, 1×1 k-points and 540 eV", "whole_molecule": {"held_by": "1 hydrogen bond between its S and the face's H and 1 hydrogen bond between its H and the face's O", "shortest_distances_Å": {"its S to the face's H": 2.16, "its H to the face's O": 2.23}, "bader_charge_of_the_bound_molecule_e": 0.07, "binding_energy_eV": {"r²SCAN+rVV10": -0.94, "rev-vdW-DF2": -0.9, "optB88-vdW": -1.17, "HSE06-D3(BJ)": -1.11, "ωB97M-V": -0.98, "spread": "0.27 eV (29%)"}, "vibrations": "calculated", "desorption": {"log10_prefactor_per_second_at_250_C": 17.4, "log10_rate_constant_per_second": {"r²SCAN+rVV10": [7.6, 9.5, 10.7], "rev-vdW-DF2": [8.1, 9.9, 11.1], "optB88-vdW": [4.9, 7.3, 8.9], "HSE06-D3(BJ)": [5.6, 7.9, 9.4], "ωB97M-V": [7.1, 9.1, 10.4], "spread": [3.2, 2.6, 2.2]}}}, "fastest_reaction_by_r²SCAN+rVV10_at_250_C": {"equation": "OH* + PhSH → SPh* + H₂O", "sort": "condensation of its S–H with the face's O–H group", "lengths_at_its_top_Å": {"S–H, parting": 1.93, "Si–O, parting": 1.78, "H–O, forming": 1.03, "Si–S, forming": 2.59}, "barrier_eV": {"r²SCAN+rVV10": 1.83, "rev-vdW-DF2": 1.8, "optB88-vdW": 1.93, "HSE06-D3(BJ)": 1.87, "ωB97M-V": 1.96, "spread": "0.16 eV (9%)"}, "top_eV": {"r²SCAN+rVV10": 0.89, "rev-vdW-DF2": 0.91, "optB88-vdW": 0.76, "HSE06-D3(BJ)": 0.76, "ωB97M-V": 0.98, "spread": "0.22 eV (25%)"}, "reaction_energy_with_the_by_product_in_the_gas_eV": {"r²SCAN+rVV10": 0.26, "rev-vdW-DF2": 0.22, "optB88-vdW": 0.11, "HSE06-D3(BJ)": 0.05, "ωB97M-V": 0.19, "spread": "0.21 eV (81%)"}, "desorption_barrier_of_the_by_product_eV": {"r²SCAN+rVV10": 0.32, "rev-vdW-DF2": 0.23, "optB88-vdW": 0.28, "HSE06-D3(BJ)": 0.21, "ωB97M-V": 0.27, "spread": "0.11 eV (34%)"}, "vibrations": "calculated", "log10_prefactor_per_second_at_250_C": 11.1}, "log10_rate_of_the_fastest_reaction_per_site_per_second": {"r²SCAN+rVV10": [-12.6, -10.4, -9.0], "rev-vdW-DF2": [-12.8, -10.6, -9.1], "optB88-vdW": [-11.7, -9.2, -7.9], "HSE06-D3(BJ)": [-11.3, -9.2, -8.0], "ωB97M-V": [-13.7, -11.3, -9.7], "spread": [2.4, 2.1, 1.8]}, "other_reactions": [{"equation": "PhSH → SPh* + H*, by S–H scission, opening one of the face's Si–O bonds", "r²SCAN+rVV10": {"top_eV": 0.58}, "notes_on_the_results": {"doubts": ["At 250 °C its product mostly falls back."]}}]}}, "inhibitor_layers": {"TiN(100)": {"form": "a layer of C₆H₅S from PhSH, held by S–Ti bonds (PhSH → C₆H₅S* + ½ H₂)", "molecules_in_the_cell": 5, "molecules_per_nm2": 2.8, "height_Å": 4.6, "bonds_to_the_face": {"S–Ti": {"for_each_molecule": 1.2, "mean_Å": 2.53}}, "share_of_the_face_hidden_from_above": 0.94, "widest_opening_from_above_Å": 1.2, "widest_opening_with_one_missing_Å": 2.6, "energy_of_adding_the_first_eV": {"r²SCAN+rVV10": -2.12, "rev-vdW-DF2": -1.83, "optB88-vdW": -2.0, "spread": "0.29 eV (14%)"}, "loss_by_H₂": {"equation": "C₆H₅S* + H₂ → PhSH + H*", "doubts": ["Some of these results are doubtful; see the notes after them."], "top_eV": {"r²SCAN+rVV10": 0.82, "rev-vdW-DF2": 0.79, "optB88-vdW": 0.85, "spread": "0.06 eV (7%)"}, "note": "In r²SCAN+rVV10 its top is crossed far faster than this, and the rate is set by the escape of what leaves.", "reaction_energy_with_the_by_product_adsorbed_eV": {"r²SCAN+rVV10": 0.7, "rev-vdW-DF2": 0.7, "optB88-vdW": 0.73, "spread": "0.03 eV (4%)"}, "reaction_energy_with_the_by_product_in_the_gas_eV": {"r²SCAN+rVV10": 2.27, "rev-vdW-DF2": 2.08, "optB88-vdW": 2.34, "spread": "0.26 eV (11%)"}, "vibrations": "calculated", "log10_rate_per_molecule_per_second": {"r²SCAN+rVV10": [-17.5, -12.4, -9.0], "rev-vdW-DF2": [-15.3, -10.6, -7.5], "optB88-vdW": [-18.3, -13.1, -9.6], "spread": [3.0, 2.5, 2.1]}, "notes_on_the_results": {"doubts": ["The layer is crowded, in that its weakest molecule gains 0.7 eV less than a lone one in r²SCAN+rVV10. Any one molecule's loss can relieve that, so a fast loss may only thin the layer."]}}}, "SiO₂": {"no_layer": "No layer was built, since by r²SCAN+rVV10 the whole molecule leaves within a second even at 100 °C, and no reaction that was found would leave a lasting product within an hour at 1 kPa and up to 400 °C."}}, "precursor_on_a_layer_with_one_molecule_missing": {"TiN(100)": {"cell": "1.78 nm², with 208 atoms in the slab and its layer, 2×2 k-points and a cutoff of 540 eV", "not_searched": ["No further reaction was searched, since in the learned potential the precursor reacts freely with the face itself."], "whole_molecule": "No adsorbed state in which it stays whole is given.", "fastest_reaction_by_r²SCAN+rVV10_at_250_C": {"equation": "RuO₄ → RuO₃* + O*", "doubts": ["Some of these results are doubtful; see the notes after them."], "sort": "scission of its Ru–O bond", "reaction_energy_eV": {"r²SCAN+rVV10": -7.92, "rev-vdW-DF2": -6.6, "optB88-vdW": -7.0, "spread": "1.32 eV (17%)"}, "vibrations": "from the clean face", "notes_on_the_results": {"doubts": ["A constrained structure stands in for its transition state, so its rate is rough.", "No top was located before its product, and none is given. A constrained structure beyond that product stands in for one in its rates, which would be about the same without it.", "The search moved inhibitors by up to 2.0 Å across the face, and the energies include that. No barrier to those moves was calculated, so the layer may block more than this shows.", "Other bonds changed too, or an inhibitor was pushed up, and the energies include that."]}}, "log10_rate_of_the_fastest_reaction_per_site_per_second": {"r²SCAN+rVV10": [4.3, 4.3, 4.2], "rev-vdW-DF2": [4.3, 4.3, 4.2], "optB88-vdW": [4.3, 4.3, 4.2], "spread": [0.0, 0.0, 0.0]}, "other_reactions": [{"equation": "RuO₄ → its products* (Ru–O parted)", "doubts": ["Some of these results are doubtful; see the notes after them."], "r²SCAN+rVV10": {"reaction_energy_eV": -7.87}, "notes_on_the_results": {"doubts": ["No barrier was found.", "That nothing hinders its way from the gas is the learned potential's finding alone.", "The search moved inhibitors by up to 2.0 Å across the face, and the energies include that. No barrier to those moves was calculated, so the layer may block more than this shows."]}}], "notes_on_the_results": {"doubts": ["No sound bound state of the whole precursor was found, but a pose reacted as DFT relaxed it."]}}}, "comparison": {"about": "These are calculated steps on ideal slabs, and no forecast of whether or where a film grows, even where the methods agree. A rule that we built on such steps called 22 of 50 published cases of selective deposition rightly (44%), where always saying “no selectivity” gets 25. What follows comes from the same states as the rates above. The precursor's uptake is how often an empty site gains it for at least a second. Where the bound molecule stays that long, every collision is assumed to count, less any that a calculated saddle before that state turns back. Otherwise it's the collisions times the chance of its likeliest reaction that leaves its central atom there. It has a range where a product can fall back or carry that atom off, or where the whole molecule, if it ignored its neighbours, would fill most sites but leaves within a second, as the further step that uses that state up takes a second or no time. Where r²SCAN+rVV10 has a by-product leave within that second, its calculated exit is the further step, and gives no range. By our own criterion the inhibitor stays where a lone molecule takes the layer's form within 100 s at 100 Pa, and then can't return to the gas within a second. A form that loses an H to a metal, or an acidic one to a bare metallic nitride's N or a metal's adsorbed O (whose hop to the metal is assumed), stays instead unless it's over 0.2 eV uphill in free energy, with that H adsorbed or gone as H₂ at 0.1 Pa, and always where we lack the H's energy. The layer is then taken to be complete, unless heat removes one of its molecules, or takes one over the top of a scission on a metal (other than a β hydrogen's), within a second, which may only thin it, and the precursor then has no rate. Nor has it where a form that wouldn't last crosses such a top, or loses one of two fragments other than H, sooner than it returns to the gas. Otherwise, where no form stays the surface is taken to be clean, though a few molecules may still break there, and where only another form does, whose layer wasn't calculated, the precursor has no rate. A layer is full by our own cut-off on what a further molecule gains, and a missing molecule's site is as it was before the inhibitor came. Further bonds, cross-links and reactions of a molecule's leftover ligands are left out, and only a few sorts of loss were searched. A form that has given off a by-product is assumed not to return, though on a hydroxylated oxide it might, by taking a neighbouring OH's proton.", "the_inhibitor's_fate": {"TiN(100)": {"note": "These leave out its decomposition, which has no calculated rate.", "r²SCAN+rVV10": ["stays unless it decomposes", "stays unless it decomposes", "stays unless it decomposes"], "rev-vdW-DF2": ["stays unless it decomposes", "stays unless it decomposes", "stays unless it decomposes"], "optB88-vdW": ["stays unless it decomposes", "stays unless it decomposes", "stays unless it decomposes"]}, "SiO₂": {"r²SCAN+rVV10": ["reacts too slowly to stay", "reacts too slowly to stay", "reacts too slowly to stay"], "rev-vdW-DF2": ["reacts too slowly to stay", "reacts too slowly to stay", "reacts too slowly to stay"], "optB88-vdW": ["reacts too slowly to stay", "reacts too slowly to stay", "reacts too slowly to stay"], "HSE06-D3(BJ)": ["reacts too slowly to stay", "reacts too slowly to stay", "reacts too slowly to stay"], "ωB97M-V": ["reacts too slowly to stay", "reacts too slowly to stay", "reacts too slowly to stay"]}}, "log10_of_the_precursor's_uptake_on_TiN(100)_over_that_on_SiO₂": {"without the inhibitor": {"r²SCAN+rVV10": ["11.3 to 23.4", "10.0 to 22.0", "9.1 to 21.1"], "rev-vdW-DF2": ["12.2 to 24.7", "10.7 to 23.1", "9.6 to 21.9"], "optB88-vdW": ["10.1 to 22.2", "9.0 to 21.1", "8.2 to 20.3"], "spread": [2.5, 2.0, 1.6]}}, "at_250_C": {"the inhibitor": "By r²SCAN+rVV10, on TiN(100) the inhibitor stays unless it decomposes, and on SiO₂ it reacts too slowly to stay. On TiN(100) one more molecule would still lower the free energy, by about 0.2 eV, so a real layer may be denser, and may block better. On TiN(100) no rate is given for the layer's loss by heat.", "without the inhibitor": "By r²SCAN+rVV10, on TiN(100) the precursor binds by 8.8 eV and stays, and is assumed to be taken up at every collision, which is an upper limit, as any barrier on its way in is left out. On TiN(100) its bound state already has a bond far longer than in the gas, and so is partly reacted. On SiO₂ the precursor is taken up by reacting (O–H* + RuO₄ → O–RuO₃(OH)*), at under 10^-10 s⁻¹, or at about 10^-6 s⁻¹ if that product, which can fall back, is used up at once. Its calculated uptake is at least tenfold faster on TiN(100) by all 3 methods."}}, "run_times": {"about": "Measured hours of all the calculations that this pair draws on, most of which other records share. A card is a GPU.", "programs": ["dft", "dft", "PET-MAD-S 1.6.0", "dft-python", "simple-dftd3 1.7"], "r²SCAN+rVV10": {"core_hours": 1063.87}, "rev-vdW-DF2": {"core_hours": 113.27}, "optB88-vdW": {"core_hours": 149.13}, "HSE06-D3(BJ)": {"core_hours": 0.19, "card_hours": 0.07}, "ωB97M-V": {"core_hours": 0.46, "card_hours": 0.12}, "searches, and other runs": {"core_hours": 500.69, "card_hours": 0.17}}}